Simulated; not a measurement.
{"formula": "Nd3BeCrS7", "space_group": "P6_3", "property": "dielectric response", "method": {"name": "r²SCAN finite displacements for the vibrations and the Born charges, by forces and Berry phases, and HSE06 perturbation theory for the electronic permittivity, at 0 K, in its magnetic order", "program": "our DFT code", "known_error": "In our tests of this method on magnetic insulators in which HSE06 gave a value, most of them with a U, the electronic permittivity was typically 5% from the measured one (12 crystals, whose mean errors reached 10%), and the static one typically 7% (15, many measured at room temperature, whose mean errors reached 21%), but no tested crystal had 4f in the core."}, "notes": ["Perturbation theory here doesn't take r²SCAN with spin, so the electronic permittivity is HSE06's, on the same structure.", "The indices and the reflectance, at normal incidence, hold well below the gap and above the vibrations, and the polarisability is by Clausius and Mossotti's relation. A single permittivity is a mean over directions, and the single index and the reflectance follow from the mean electronic permittivity. The principal indices are listed lowest first, and the birefringence is their spread.", "Tensors have x along a and y in the plane of a and b, and a Born tensor is that of the atom at its site's listed position, with a row for each direction of the field. An element's sites are numbered in the structure's order.", "The listed frequencies are harmonic, at Γ and transverse, with each degenerate set given once. Stability away from Γ wasn't calculated.", "The static permittivity is for a cell that keeps its shape, so it leaves out any part from a piezoelectric strain.", "The remaining notes are on the crystal's structure and ground state.", "Nd is calculated as trivalent, with its 4f electrons held in the core, so their moment and levels are left out. Its PAW file is pslibrary's, regenerated with an added f projector that was set by agreement with VASP.", "r²SCAN can choose the wrong magnetic order, or give one to a crystal that really has none."], "caution": "Some of these results are doubtful; see the notes after them.", "values": {"static_permittivity": 14.8, "electronic_permittivity": 6.6, "ionic_permittivity": 8.24, "refractive_index": 2.57, "principal_refractive_indices": [2.547, 2.547, 2.615], "birefringence": 0.068, "reflectance_below_the_gap": 0.193, "electronic_polarisability_Å3_per_formula_unit": 40.0, "static_permittivity_tensor": [[14.8, 0, 0], [0, 14.8, 0], [0, 0, 14.9]], "electronic_permittivity_tensor": [[6.49, 0, 0], [0, 6.49, 0], [0, 0, 6.84]], "born_charges_e": [{"site": "Nd", "mean": 4.13, "tensor": [[3.67, -0.21, 0.24], [-0.13, 5.07, 0.63], [0.29, 0.25, 3.64]]}, {"site": "Be", "mean": 1.71, "tensor": [[1.51, 0.02, 0], [-0.02, 1.51, 0], [0, 0, 2.12]]}, {"site": "Cr", "mean": 2.21, "tensor": [[1.42, -0.01, 0], [0.01, 1.42, 0], [0, 0, 3.8]]}, {"site": "S1", "mean": -2.37, "tensor": [[-2.3, 0.04, 0], [-0.04, -2.3, 0], [0, 0, -2.52]]}, {"site": "S2", "mean": -2.18, "tensor": [[-1.83, 0.03, 0.06], [-0.06, -2.07, -0.47], [-0.01, -0.26, -2.64]]}, {"site": "S3", "mean": -2.47, "tensor": [[-2.7, 0.23, 0.47], [0.27, -2.56, -0.11], [0.46, -0.19, -2.13]]}], "infrared_active_frequencies_cm-1": [55, 76, 92, 100, 132, 164, 167, 174, 198, 219, 220, 229, 246, 256, 259, 290, 305, 319, 327, 341, 481, 524], "permittivity_that_each_adds": [0.01, 0.1, 0.61, 0.39, 0.97, 2.63, 0.04, 0.38, 0.4, 0.26, 0.08, 0.15, 0.04, 0.33, 0.72, 0.55, 0.03, 0.04, 0.04, 0.04, 0.27, 0.17], "other_optical_frequencies_cm-1": [72, 74, 84, 91, 116, 142, 175, 187, 189, 205, 210, 222, 234, 236, 243, 262, 275, 287, 292, 311, 321, 335, 500, 533], "highest_polar_longitudinal_frequency_cm-1": 547}, "structure": {"cell": {"a": 9.897, "c": 6.065}, "sites": [["Nd", "6c", 0.1518, 0.3926, 0], ["Be", "2b", "1/3", "2/3", 0.4134], ["Cr", "2a", 0, 0, 0.3169], ["S", "2b", "1/3", "2/3", 0.76], ["S", "6c", 0.0873, 0.22, 0.5725], ["S", "6c", 0.1056, 0.5823, 0.2858]], "relaxed_in": "r²SCAN", "starting_structure": "a calculated one from the Materials Project"}, "ground_state": {"method": "r²SCAN", "program": "our DFT code", "energy_above_hull_meV_per_atom": 32, "magnetic_order_without_4f_moments": "antiferromagnetic"}, "notes_on_the_results": {"notes": ["Of the 8.24 that the ions add to the mean permittivity, 2.63 comes from the vibration at 164 cm⁻¹ (kinetic energy 69% S and 23% Nd), 0.97 from that at 132 cm⁻¹ (44% S, 28% Cr and 27% Nd) and 0.72 from that at 259 cm⁻¹ (54% Cr and 46% S). The lowest vibration that adds 0.1 or more is at 76 cm⁻¹ (88% Nd and 11% S), and adds 0.10. The polar vibrations' mean frequency, weighted by what each adds and taken over inverse squares, is 155 cm⁻¹.", "The lowest optical vibration's kinetic energy is 84% Nd and 14% S, and the highest one's 90% Be and 10% S.", "Where the gap without exact exchange is narrow or closed, as it is here, HSE06's electronic permittivity can be far off.", "For comparison, the crystal was relaxed again and calculated wholly in PBEsol, with a U of 2.8 eV on Cr. Its volume there is 4.2% smaller. Its gap on the k-mesh is then 1.04 eV. That gives a mean electronic permittivity of 8.78 and a static one of 16.4, with the lowest vibration at 51 cm⁻¹. That relaxation, and any run in PBEsol with phonons or Berry phases, count in this record's times, but not in its values.", "The remaining notes are on the crystal's structure and ground state.", "Without a U, the gap in r²SCAN of a compound with moments on an open d shell can be several times too narrow."]}, "run_times": {"this_property": ["Our DFT code, r²SCAN finite-difference Γ-point phonons with their ground state (24 atoms, 80 k-points, spin-polarised): 37 min on 16 vCPUs (AMD EPYC).", "Our DFT code, r²SCAN single point with Berry-phase polarisation, 25 runs (24 atoms, 96 k-points, spin-polarised): 29 to 91 s each on 16 vCPUs, summing to 27 min.", "Our DFT code, HSE06 single point (24 atoms, 36 k-points, spin-polarised): 14 min on 16 vCPUs (AMD EPYC).", "Our DFT code, HSE06 DFPT permittivity and Born charges with their ground state (24 atoms, 36 k-points, spin-polarised): 5.1 h on 32 vCPUs (AMD EPYC).", "Our DFT code, PBEsol+U single point (24 atoms, 36 k-points, spin-polarised): 63 s on 4 vCPUs (AMD EPYC).", "Our DFT code, PBEsol+U single point (24 atoms, 96 k-points, spin-polarised): 37 s on 16 vCPUs (AMD EPYC).", "Our DFT code, PBEsol+U relaxation (24 atoms, 36 k-points, spin-polarised, 8 steps): 2.1 min on 16 vCPUs (AMD EPYC).", "Our DFT code, PBEsol+U single point with band energies, 3 runs (24 atoms, 96 k-points, spin-polarised): from 36 s (bands at 4 k-points) to 60 s (bands at 59 k-points) on 16 vCPUs (AMD EPYC), summing to 2.3 min.", "Our DFT code, PBEsol+U DFPT Γ-point phonons, permittivity and Born charges with their ground state (24 atoms, 80 k-points, 288-point k-mesh for the field's response in a reduced basis, spin-polarised): 20 min on 32 vCPUs (AMD EPYC).", "Together these used 196 vCPU-hours."]}}